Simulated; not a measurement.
{"formula": "MoPt7", "space_group": "I4/mmm", "property": "magnetic ground state among collinear orders", "method": {"name": "r²SCAN", "program": "dft", "known_error": "On metals with no moment on V to Ni or in an f shell in our tests, it told rightly whether a magnet has a net moment or is an antiferromagnet in 4 of 7, gave moments to 7 of 18 that have no magnetic order, and made weak magnets' moments several times too large. Its competing phases and elements may have used any of our builds. Put on one zero, their energies agreed within 0.13 meV per atom in nine of ten, but about one magnetic run in fifty ended in another state."}, "notes": ["The moments are spins alone, and a site's is that within a sphere whose radius is about 0.4 of its atom's shortest bond.", "A label such as Pt3 counts that element's sites, in the structure's order.", "The values with spin–orbit coupling rest on a further run, with no atom moved and the spins started along c. All the others leave it out.", "The polarisation is averaged over about 0.1 eV.", "r²SCAN can give a metal moments that are too large, or that the real one lacks, and can choose the wrong order."], "caution": "Some of these results are doubtful; see the notes after them.", "structure": {"cell": {"a": 3.94, "c": 15.748}, "sites": [["Mo", "2a", 0, 0, 0], ["Pt", "2b", 0, 0, 0.5], ["Pt", "4e", 0, 0, 0.2527], ["Pt", "8g", 0, 0.5, 0.1206]], "relaxed_in": "r²SCAN", "starting_structure": "a calculated one from the Alexandria database"}, "values": {"magnetic_order": "ferromagnetic", "kind_of_order_is_decided_in_this_method": true, "net_moment_μB_per_formula_unit": 0.92, "magnetisation_T": 0.088, "site_moments_μB": {"Mo": 0.6, "Pt3": 0.04}, "spin_polarisation_at_fermi_level_percent": 3, "with_spin_orbit": {"sizes_of_spin_moments_μB": {"Mo": 0.45}, "net_spin_moment_μB_per_formula_unit": 0.68}, "without_it_on_the_same_k_points": {"sizes_of_spin_moments_μB": {"Mo": 0.66}, "net_spin_moment_μB_per_formula_unit": 1.38}, "list_of_orders": [{"order": "parallel spins", "energy_meV_per_magnetic_atom": 0}, {"order": "spins opposed in all of the Mo–Mo pairs at 3.94 Å and half at 8.35 Å", "energy_meV_per_magnetic_atom": 4.5}, {"order": "spins opposed in none of the Mo–Mo pairs at 3.94 Å and all at 8.35 Å (0.5 μB on Mo)", "energy_meV_per_magnetic_atom": 5.8}, {"order": "no moments", "energy_meV_per_magnetic_atom": 21}]}, "ground_state": {"method": "r²SCAN", "program": "dft", "energy_above_hull_meV_per_atom": 49}, "notes_on_the_results": {"notes": ["By their coarse meshes of k-points, the list's energies can be several meV off.", "This is the lowest state found from six collinear starts. The list's distances and energies, per Mo, are from rougher runs with fewer k-points, on the structure relaxed from parallel spins. With the full k-points, and relaxed only where that promised a gain, the best other state lies 7.4 meV per Mo higher."]}}